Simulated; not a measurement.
{"formula": "RbLiVCl6", "space_group": "P312", "property": "refractive index and optical absorption", "method": {"name": "r²SCAN+U+rVV10 by independent particles, moved to HSE06's gap, without excitons, local fields, phonons or spin–orbit coupling", "program": "dft", "known_error": "We have no test on magnets, and in our tests on 54 other crystals with direct gaps over 1.2 eV, it missed the refractive index measured below the gap by 3% on average."}, "notes": ["HSE06 can hold up moments and open a false gap in a compound that is really a metal, as many with one d electron or a mixed valence are.", "The onsets share the error of HSE06's gap. In our tests on 44 magnetic insulators of 3d metals, HSE06 missed the measured gap, mostly an edge of absorption, by 0.7 eV on average, and was usually too wide.", "Coordinates of k are in the reciprocal axes of the conventional cell.", "The remaining notes are on the crystal's structure and ground state.", "In our tests on five chlorides and bromides, the gap in r²SCAN with a U was up to 1.5 eV too narrow.", "r²SCAN+U+rVV10 can choose the wrong magnetic order, or give one to a crystal that really has none.", "A U can give moments to a compound with one d electron that really has none, as it does the metal SrVO₃, and VO₂, whose ions really pair."], "caution": "Some of these results are doubtful; see the notes after them.", "structure": {"cell": {"a": 6.311, "c": 7.151}, "sites": [["Rb", "1a", 0, 0, 0], ["Li", "1d", "1/3", "2/3", 0.5], ["V", "1f", "2/3", "1/3", 0.5], ["Cl", "6l", 0.3809, 0.0218, 0.6878]], "relaxed_in": "r²SCAN+U+rVV10 (U = 1 eV on V)", "starting_structure": "a calculated one from the Alexandria database"}, "values": {"refractive_index_at_long_wavelengths": 1.82, "electronic_permittivity": 3.32, "refractive_index_at_589_nm": 1.93, "refractive_index_at_589_nm_by_polarisation": {"across c": 1.94, "along c": 1.9}, "birefringence_at_long_wavelengths": 0.015, "birefringence_at_589_nm": 0.042, "abbe_number": null, "onset_of_direct_absorption_at_1_per_μm_eV": 2.46, "onset_above_band_gap_eV": 0.01, "onset_of_direct_absorption_at_10_per_μm_eV": 3.08, "direct_absorption_at_589_nm_per_μm": 0, "efficiency_of_an_ideal_solar_cell_0.5_μm_thick_by_direct_absorption_percent": 10.3}, "ground_state": {"method": "r²SCAN+U+rVV10", "program": "dft", "energy_above_hull_meV_per_atom": 54, "magnetic_order": "ferromagnetic", "kind_of_order_is_decided_in_this_method": false}, "notes_on_the_results": {"notes": ["Every transition is moved up by 1.38 eV, which makes the least direct gap 2.45 eV, as in HSE06. That is also its band gap.", "The transition across r²SCAN+U+rVV10's least direct gap, at a point near k = (0.33, 0.33, 0.39), is weak: its Kane energy 2|p|²/m is 0.03 eV, as a mean over polarisations (0.04 across c and 0.00 along c). No transition at that point up to 3.0 eV higher has a mean Kane energy of 1 eV.", "Some polarisation reaches 1 per μm at 2.45 eV, but from 2.81 to 2.98 eV none does, and only at 3.03 eV do they all. By axis, it is first reached at 2.45 eV across c and 3.03 eV along c. In between, the strongest absorption falls back to 0.02 per μm, at 2.94 eV.", "Up to 9 eV, the mean ε₂, smoothed by 0.1 eV, has 6 peaks, of which the lowest in energy and the most prominent are 0.35 at 2.6 eV, 2.6 at 3.7 eV, 3.1 at 5.7 eV and 2.7 at 7.5 eV.", "The mean index rises by 0.1328 from 656 to 486 nm, for an Abbe number of 7.0, which doesn't count, since the crystal absorbs at or near those wavelengths.", "Sunlight (AM1.5G) offers 6.8 mA/cm² above the band gap of 2.45 eV, of which a film 500 nm thick on a mirror, with no reflection at its front, absorbs 5.2. With only the radiative loss of a perfect absorber with that gap, a film's efficiency would be 10.3%. That is as uncertain as the absorption near the edge.", "The shift exceeds the gap that it corrects, so the strength of the absorption near the edge is uncertain. Where that absorption is strong, the index is uncertain too, even at long wavelengths. In a magnet one shift for all transitions is crude, and those within an ion's own shell, which colour many such crystals, are missing.", "A weaker band lies below the main absorption, and the onset at 1 per μm may be either's.", "The remaining notes are on the crystal's structure and ground state.", "The magnetic order is undecided, since the lowest states are too close to rank with confidence.", "The gap depends on the order: in r²SCAN+U+rVV10 and on the same k-points, another state, with opposed spins and no net moment, has a gap that is 0.06 eV wider."]}, "run_times": {"this_property": ["HSE06 single point with band energies (9 atoms, 48 k-points, bands at 4 k-points, spin-polarised): 48 s on 16 vCPUs (Intel Xeon).", "r²SCAN+U+rVV10 single point with independent-particle optics (9 atoms, 192 k-points, 84 bands, k·p interpolation between the k-points, spin-polarised): 1.7 min on 4 vCPUs (Intel Xeon).", "r²SCAN+U+rVV10 single point with independent-particle optics (9 atoms, 192 k-points, 1 k-point for the optics, 20 empty bands, spin-polarised): 31 s on 16 vCPUs (Intel Xeon).", "Together these used 28 vCPU-minutes."]}}